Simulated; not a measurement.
{"formula": "CaAg2Sn2", "space_group": "C2/m", "property": "optical response and colour of a metal", "method": {"name": "r²SCAN", "program": "dft", "known_error": "In our tests on 21 metals, its reflectance near 633 nm missed the measured one by 4 percentage points in the median, but by 19 to 28 in copper, TiN and AuAl₂, and in an earlier test by 38 in VN."}, "notes": ["The spectrum is that of independent particles, without local fields or spin–orbit coupling. The free electrons' damping isn't calculated, but taken as 0.1 eV. The transitions between bands are smeared by 0.1 eV, and their lifetimes, which would smooth peaks and dips, are left out.", "A reflectance is a flat surface's at normal incidence, and the colour is that of its mirror reflection in daylight. They and ε are means over polarisations. The film is free-standing and has that mean ε, and the sunlight is AM1.5G. The sphere is far smaller than the wavelength, and a value for a range is a mean over photon energy. The dip is the lowest clear local minimum from 390 to 750 nm, and its place is only rough.", "r²SCAN puts the filled d bands of Ag too high, so any transitions from them begin too low, in a true metal by some tenths of an eV.", "The lowest plasmon is taken as the first energy at which ε₁ rises through zero with an ε₂ under 2, or under 5 if that zero is sharp. The strongest peak of energy loss can lie far higher. Over 8 eV ε₁ often grazes zero, so the plasmon can be many eV wide, and another zero could have counted. Its energy hasn't been tested against measurement.", "The remaining notes are on the crystal's structure and ground state.", "r²SCAN puts grey tin, the reference for Sn, about 0.1 eV per atom too far below white tin, the metal (against the real difference in Mehl et al., arXiv:2010.07168). So a metal's formation energy can be about 0.1 eV too high for each Sn atom, as our fit to measured intermetallics also finds, with a wide scatter. That changes its energy above the hull only where elemental Sn is a competing phase."], "structure": {"cell": {"a": 12.749, "b": 4.525, "c": 4.531, "beta": 110.46}, "sites": [["Ca", "2a", 0, 0, 0], ["Ag", "4i", 0.2503, 0, 0.7569], ["Sn", "4i", 0.3843, 0, 0.3884]], "relaxed_in": "r²SCAN", "starting_structure": "a guess, made by putting other elements into another crystal's structure, and relaxing or resizing it with learned potentials"}, "values": {"unscreened_plasma_energy_of_free_electrons_eV": 5.23, "least_unscreened_plasma_energy_over_polarisations_eV": 4.9, "polarisation_of_plasmon_and_onset": "in the direction in which the crystal conducts best", "lowest_plasmon_eV": 11.2, "interband_onset_eV": null, "reflectance_percent": {"450 nm": 49, "550 nm": 44, "633 nm": 42, "650 nm": 41}, "permittivity_at_633_nm": {"ε1": 1.1, "ε2": 12}, "dip_in_reflectance": {"wavelength_nm": 700, "reflectance_percent": 40}, "interband_ε2": {"0.5 eV": 26, "0.75 eV": 22, "1 eV": 19, "1.25 eV": 11, "1.5 eV": 10, "2 eV": 12, "3 eV": 10, "5 eV": 5.7}, "colour_CIELAB": {"L*": 72, "a*": -1, "b*": -4, "C*": 4}, "sunlight_absorbed_by_an_opaque_piece_percent": 46, "daylight_through_a_10_nm_film_percent": 35, "width_of_hyperbolic_range_eV": 0.0, "absorption_of_a_small_sphere_in_water_um2_per_um3": {"400 to 700 nm": 16, "700 to 1350 nm": 11}, "mean_interband_ε2_from_800_to_2500_nm": 17}, "ground_state": {"method": "r²SCAN", "program": "dft", "energy_above_hull_meV_per_atom": 40, "magnetic_order": "none"}, "notes_on_the_results": {"notes": ["The free electrons' plasma energy is 5.23 eV (5.8 perpendicular to the bc plane, 4.9 along c and 4.9 along b). The plasmon is given for light polarised in the direction in which the crystal conducts best. With the transitions between bands, the lowest plasmon lies at 11.20 eV, where that polarisation's ε₁ rises through zero and ε₂, with the free electrons' part, is 0.80.", "Up to 8 eV, the mean ε₂ of the transitions between bands has local peaks of 26 at 0.5 eV, 14 at 2.6 eV and 15 at 3.6 eV. For light polarised in the direction in which the crystal conducts best, the ε₂ of the transitions between bands is already over 1 at 0.3 eV, the lowest energy that is looked at, so no onset is given. A clear window, in which it stays under 1 just above the plasmon, is looked for only where the plasmon lies under 5 eV.", "At 633 nm, by axis, ε is −7.1 + 22i perpendicular to the bc plane, 5.1 + 7.8i along b and 5.1 + 7.9i along c. Depending on the polarisation, the reflectance runs from 32 to 62%, a contrast of 30 points.", "Between 0.5 and 5 eV, a small sphere of it in water absorbs with its most prominent peak at 1.50 eV, where its cross-section for each volume is 16 μm² per μm³ and ε is −1.4 + 7.7i for the polarisation that absorbs most. By 5 eV that cross-section has risen further, to 94. The sphere's plasmon needs ε₁ near −3.5 and a small ε₂.", "From 1.60 eV to 3.64 eV, ε₁ is negative for one polarisation and positive for another. But to count as hyperbolic it has to be larger in size than ε₂ in both, and no such range is 0.05 eV wide. Within that stretch it comes nearest at 2.55 eV, where ε is −7.6 + 13i perpendicular to the bc plane and 8.2 + 14i along b.", "The remaining notes are on the crystal's structure and ground state.", "The crystal's structure is within 0.1 Å of space group I4/mmm."]}, "run_times": {"this_property": ["r²SCAN single point with independent-particle optics (5 atoms, 480 k-points, 240-point k-mesh for the optics, 79 bands, k·p interpolation between the k-points): 2.6 min on 4 vCPUs (Intel Xeon)."]}}